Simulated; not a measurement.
{"formula": "Hf2WMn3", "space_group": "R-3m", "property": "orbital make-up of the electronic states", "method": {"name": "r²SCAN, with Löwdin's projections of the states", "program": "our DFT code", "known_error": "In our tests on 61 crystals, our DFT code and VASP agreed within 0.05 eV on a centre and 1 point on a share nine times in ten, but another choice of orbitals often changes a share by 10 to 60% of itself, and typically moves a centre by 0.1 eV, or by 0.3 for an early metal's d and 0.7 for a metal's p."}, "notes": ["Our DFT code projects the states on free atoms' orbitals, made orthogonal by Löwdin's method, and our own script averages over energy, so counts and shares are approximate.", "A shell's centre is the mean energy of the middle 80% of its filled states, over all its element's atoms, and its marks are the means around their 10% and 90% points. Its count includes its share of the bonds, so a formally empty shell has one too.", "Energies are from the Fermi level, and states are counted down to −12 eV, or −17 for Hf 5d and W 5d. A shell may have gaps between its marks, so its centre is a mean and needn't be a level. Weight in a distant band can pull a mark far out, and the centre too.", "Densities of states are of both spins, and are converged to about 5%, except beside narrow peaks and in dips. Those at the Fermi level are averaged over about 0.1 eV, so beside a steep edge they take in its tail.", "The rest of the states lies in shells that aren't named, such as most elements' outer s, or in no orbital, as between the atoms. Most metals' empty p shells aren't projected on, so their neighbours' counts and shares take in part of that weight.", "These states are calculated without spin–orbit coupling, which would split Hf 5d and W 5d.", "The remaining notes are on the crystal's structure and ground state.", "r²SCAN can give a metal moments that are too large, or that the real one lacks, and can choose the wrong order."], "structure": {"cell": {"a": 5.169, "c": 12.072}, "sites": [["Hf", "6c", 0, 0, 0.3749], ["W", "3a", 0, 0, 0], ["Mn", "9d", 0.5, 0, 0.5]], "relaxed_in": "r²SCAN", "starting_structure": "a calculated one from the Alexandria database"}, "values": {"filled_shells": {"Hf 5d": {"electrons_per_atom": 3.1, "centre_eV": -1.96, "lower_mark_eV": -4.2, "upper_mark_eV": -0.5}, "W 5d": {"electrons_per_atom": 5.1, "centre_eV": -2.59, "lower_mark_eV": -4.2, "upper_mark_eV": -1.0}, "Mn 3d": {"electrons_per_atom": 5.8, "centre_eV": -1.88, "lower_mark_eV": -3.6, "upper_mark_eV": -0.6}}, "states_at_the_fermi_level_per_eV_per_atom": 0.43, "mean_states_per_eV_per_atom_in_ranges_from_the_fermi_level": {"−1.5 to 0 eV": 1.4, "−0.3 to 0 eV": 0.66, "0 to 0.3 eV": 0.45, "0 to 1.5 eV": 0.81}, "shares_at_the_fermi_level_percent": {"Mn 3d": 48, "Hf 5d": 22, "W 5d": 14, "the rest": 17}, "states_at_the_fermi_level_per_eV_per_atom_of_its_element": {"Hf 5d": 0.28, "W 5d": 0.35, "Mn 3d": 0.41}}, "ground_state": {"method": "r²SCAN", "program": "our DFT code", "energy_above_hull_meV_per_atom": 70, "magnetic_order": "ferromagnetic"}, "notes_on_the_results": {"notes": ["Within 1.5 eV of the Fermi level the density of states, per eV and atom and averaged over about 0.1 eV, is highest (2.33) at −1.10 eV. It stays above half of that from −2.83 to −0.38 eV, which reaches beyond those 1.5 eV. Within 1.5 eV of the Fermi level it is lowest (0.42) at +0.05 eV."]}, "run_times": {"this_property": ["Our DFT code, r²SCAN single point with density of states (6 atoms, 9×9×9 k-mesh, 16×16×16 k-mesh for the density of states, spin-polarised): 38 s on 16 vCPUs (AMD EPYC)."]}}